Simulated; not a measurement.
{"material": "amorphous SiO₂/largely crystalline HfO₂ with an oxide layer of 75% W and 25% Pb", "family": "dipole layers between amorphous silica and largely crystalline hafnia", "design": {"dopant": "Pb", "codopant": "W", "share": 75}, "added_cations_1e14_per_cm2": {"Pb": 1.81, "W": 5.44}, "method": "Learned potentials made this structure. NEP89 quenched the two films, and PET-MAD relaxed them, and then, with every mass set to 25 u, melted the middle of the stack at 5000 K, held it at 3200 K for 4.5 ps, cooled it to 1400 K in 9 ps and then to 100 K, and relaxed it. r²SCAN at 500 eV (PAW, Γ point, dipole correction) then relaxed it for up to 12 steps, towards 0.12 eV/Å. Atoms tagged 0 stayed where the potentials put them, and those tagged 2 moved as one body. The undoped stacks' and crystalline oxides' values were calculated beforehand in the DFT code, with the same PAW files. A threshold shift is the vacuum step of a blank, which is the same stack with a layer of HfO₂, less this stack's.", "check_against_measurements": "This method missed its check: for six elements, differences between mean shifts were 0.32 V off, where 0.25 was allowed and predicting no change gives 0.44. That supports a large change's direction, and not its size. The other quantities are unchecked. No measured shift was compared for Pb. No measured shift was compared for W.", "limits": "There is no silicon channel, gate metal or fixed charge, and the layer was put at the interface by hand. The potentials have no explicit long-range electrostatics. PET-MAD's energies favour large dipoles more than r²SCAN's do, so it probably exaggerates differences between layers. The slab's free faces can set its gap. The melt's height is fixed by an assumed volume for each oxide, which the added thickness mostly repeats.", "note": "This is one small glass. Its step scatters from glass to glass by 0.6 to 1.2 V, depending on the layer, so only the mean of many is a prediction. A state's shares are as the DFT code divides it among the atoms, and another division would give other shares.", "zero_of_the_shifts": "The blank only adds HfO₂ to HfO₂, which should shift nothing, yet its vacuum step lies 0.26 ± 0.05 V from that of the stack with no layer, for an unknown cause. So the zero of these shifts is unsure by about that much, and those from the blank were mostly more negative than the measured ones.", "threshold_shift_of_all_cells_V": {"mean": -0.523, "standard_error": 0.065, "cells": 128, "mean_from_the_stack_with_no_layer": -0.258}, "r2SCAN": {"vacuum_step_hafnia_less_silica_eV": -0.908, "slab_gap_eV": 3.251, "highest_filled_state_shares": {"Si": 0.0, "O": 0.95, "Hf": 0.05, "W": 0.0, "Pb": 0.0}, "lowest_empty_state_shares": {"Si": 0.0, "O": 0.39, "Hf": 0.02, "W": 0.59, "Pb": 0.0}, "threshold_shift_V": -1.067, "largest_force_left_eV_per_angstrom": 0.17, "dopants": {"Pb": {"effective_coordination_number": 3.76, "oxygen_bond_angstrom": 2.4, "share_of_its_oxygens_on_Si": 0.25, "share_of_its_oxygens_on_Hf": 0.12}, "W": {"effective_coordination_number": 4.44, "oxygen_bond_angstrom": 1.841, "share_of_its_oxygens_on_Si": 0.12, "share_of_its_oxygens_on_Hf": 0.38}}, "Si_O_Si_bridges": 46, "oxygens_on_one_Si": 4, "O_O_bonds": 0}, "structure_from_the_learned_potentials": {"cell_angstrom": [10.5, 10.5, 31.0], "elements": "Si Si O O O Si O Si Si O O Si O O Si O O O O O O Si O O Si Si Si Si O O O Si O O O O Si O Si O O O O O Si O O O Si O O Si O Si O O Si O O O Si O Si O O O O O Si O Si O O O O Hf O Hf O Hf O O Hf O Hf Hf O O Hf O O O Hf O Hf O Hf O O O Hf O Hf O Hf Hf O Hf O O O O O O O O O O O O Hf O O O O Hf Hf O O Hf O O O Hf Hf Hf O Hf O O Hf O O O O O W O O Pb O O W O O O O W O O Pb O O W W O O W O O O O", "tags": "0110110001000111101101101011110110011101111111001001001110100000110001002121111122221222211212122111112211122121112121212212121212222122211122111111111111111111111111111111", "positions_angstrom": [[5.265, 9.789, 6.543], [7.56, 5.757, 9.648], [9.372, 7.49, 14.78], [4.364, 3.748, 6.948], [8.631, 5.152, 10.715], [10.184, 1.461, 11.885], [2.082, 4.79, 7.599], [4.171, 7.804, 8.557], [0.012, 1.104, 7.27], [2.548, 9.375, 12.146], [4.382, 6.175, 8.276], [0.307, 8.926, 6.279], [2.952, 1.602, 7.753], [6.189, 0.933, 12.824], [9.014, 9.478, 11.176], [4.987, 3.067, 13.725], [5.358, 5.529, 12.799], [5.263, 8.869, 7.921], [7.139, 2.41, 10.802], [7.594, 10.26, 11.012], [6.665, 4.502, 9.069], [3.414, 8.084, 11.663], [1.82, 2.944, 9.462], [0.81, 10.486, 6.382], [7.396, 1.172, 11.823], [8.231, 9.89, 6.516], [8.227, 8.249, 13.88], [6.032, 6.851, 12.16], [0.696, 5.203, 11.47], [10.146, 0.111, 10.974], [0.596, 0.721, 8.768], [4.533, 4.165, 12.61], [8.769, 1.429, 12.694], [3.448, 6.298, 5.908], [4.139, 8.991, 5.617], [7.239, 7.264, 13.109], [2.491, 0.492, 12.01], [4.89, 3.71, 11.084], [2.056, 1.378, 9.086], [2.504, 6.876, 12.223], [9.238, 8.281, 10.121], [7.583, 4.643, 19.725], [6.552, 6.665, 10.601], [2.918, 4.38, 12.787], [10.065, 4.41, 10.654], [3.61, 1.041, 13.01], [1.498, 8.148, 5.488], [10.365, 4.466, 9.075], [4.989, 1.438, 13.755], [6.758, 9.815, 5.857], [2.825, 8.132, 7.698], [6.024, 3.288, 9.996], [8.307, 6.558, 8.368], [2.994, 7.885, 6.091], [3.718, 8.064, 10.074], [1.132, 1.212, 12.612], [1.745, 5.512, 12.645], [8.932, 0.849, 6.907], [9.165, 8.952, 12.713], [9.318, 9.075, 5.59], [3.603, 5.219, 7.168], [0.397, 2.699, 7.16], [4.455, 2.186, 7.555], [5.073, 0.924, 6.718], [2.721, 0.74, 10.415], [10.119, 2.87, 11.131], [5.297, 2.321, 8.954], [10.45, 8.149, 7.697], [1.056, 3.74, 8.268], [4.907, 8.021, 12.274], [9.045, 8.014, 8.527], [8.076, 9.159, 7.949], [2.231, 5.638, 25.452], [9.333, 2.471, 17.924], [9.227, 5.638, 25.449], [9.172, 8.678, 19.905], [7.263, 7.326, 19.445], [4.063, 6.035, 21.375], [8.307, 5.481, 16.336], [7.489, 0.695, 21.408], [9.22, 2.828, 25.508], [2.226, 0.387, 25.458], [0.478, 1.679, 25.086], [0.482, 0.426, 23.503], [9.258, 3.182, 20.01], [9.233, 9.517, 23.989], [9.232, 0.389, 25.46], [0.477, 3.152, 23.7], [3.979, 6.928, 25.085], [0.478, 5.334, 16.677], [5.784, 4.563, 21.788], [5.728, 8.077, 25.512], [7.516, 5.921, 21.294], [5.724, 0.387, 25.445], [2.332, 8.584, 20.366], [7.486, 0.42, 23.502], [2.23, 4.265, 23.981], [9.236, 4.545, 21.804], [2.247, 4.537, 21.746], [2.245, 9.817, 21.928], [5.799, 3.244, 20.164], [5.665, 9.794, 21.803], [9.224, 4.263, 23.983], [7.465, 5.674, 23.503], [0.499, 5.855, 21.35], [3.983, 0.788, 21.438], [3.974, 7.456, 19.868], [5.722, 4.267, 23.985], [2.231, 2.83, 25.509], [9.271, 7.061, 21.201], [2.229, 8.08, 25.511], [0.557, 9.614, 19.999], [2.241, 7.076, 21.733], [3.997, 2.255, 20.01], [7.483, 8.398, 23.7], [5.607, 9.571, 17.781], [5.724, 5.635, 25.463], [9.255, 1.817, 21.558], [3.967, 0.418, 23.497], [5.81, 5.907, 17.661], [5.73, 9.509, 23.982], [5.721, 2.828, 25.509], [2.189, 1.799, 21.676], [3.98, 8.394, 23.692], [9.226, 9.769, 21.787], [3.974, 1.678, 25.079], [2.171, 3.223, 20.133], [3.976, 3.142, 23.684], [4.158, 4.809, 19.77], [7.478, 6.927, 25.087], [0.482, 8.398, 23.69], [0.483, 5.675, 23.498], [7.471, 3.148, 23.69], [0.479, 0.646, 21.385], [0.482, 6.931, 25.081], [2.23, 9.516, 23.983], [3.983, 5.671, 23.501], [5.615, 8.717, 20.031], [5.774, 1.827, 21.696], [3.876, 9.938, 19.925], [7.474, 1.681, 25.081], [9.234, 8.078, 25.512], [9.961, 3.526, 15.146], [7.443, 9.759, 19.983], [0.551, 2.015, 19.822], [7.452, 0.749, 16.52], [1.002, 6.67, 17.774], [9.279, 9.979, 18.193], [0.966, 7.13, 19.61], [1.755, 3.343, 15.962], [2.727, 6.224, 17.809], [7.382, 9.367, 14.684], [9.097, 0.873, 17.122], [1.068, 8.179, 16.881], [3.857, 4.575, 15.992], [7.455, 2.083, 19.852], [0.88, 5.622, 14.03], [4.251, 4.647, 17.709], [2.649, 3.592, 18.084], [5.412, 3.343, 18.02], [0.646, 9.075, 14.798], [0.433, 4.554, 19.802], [9.394, 7.002, 18.224], [9.609, 5.222, 14.864], [7.568, 6.565, 17.654], [5.834, 7.124, 21.492], [8.609, 5.048, 13.505], [5.966, 9.655, 16.022], [10.292, 0.524, 15.821], [7.267, 8.007, 16.757], [5.132, 0.712, 15.202], [4.825, 8.54, 15.417]]}, "structure_after_r2SCAN": {"cell_angstrom": [10.5, 10.5, 31.0], "elements": "Si Si O O O Si O Si Si O O Si O O Si O O O O O O Si O O Si Si Si Si O O O Si O O O O Si O Si O O O O O Si O O O Si O O Si O Si O O Si O O O Si O Si O O O O O Si O Si O O O O Hf O Hf O Hf O O Hf O Hf Hf O O Hf O O O Hf O Hf O Hf O O O Hf O Hf O Hf Hf O Hf O O O O O O O O O O O O Hf O O O O Hf Hf O O Hf O O O Hf Hf Hf O Hf O O Hf O O O O O W O O Pb O O W O O O O W O O Pb O O W W O O W O O O O", "tags": "0110110001000111101101101011110110011101111111001001001110100000110001002121111122221222211212122111112211122121112121212212121212222122211122111111111111111111111111111111", "positions_angstrom": [[5.265, 9.789, 6.543], [7.574, 5.754, 9.638], [9.566, 7.5, 14.661], [4.364, 3.748, 6.948], [8.652, 5.181, 10.717], [10.231, 1.518, 11.894], [2.082, 4.79, 7.599], [4.171, 7.804, 8.557], [0.012, 1.104, 7.27], [2.675, 9.446, 12.16], [4.382, 6.175, 8.276], [0.307, 8.926, 6.279], [2.952, 1.602, 7.753], [6.167, 1.041, 12.644], [9.126, 9.517, 11.124], [5.048, 3.151, 13.747], [5.474, 5.588, 12.765], [5.263, 8.869, 7.921], [7.278, 2.366, 10.655], [7.661, 10.218, 11.023], [6.665, 4.502, 9.069], [3.517, 8.149, 11.666], [1.819, 2.944, 9.457], [0.81, 10.486, 6.382], [7.462, 1.172, 11.748], [8.231, 9.89, 6.516], [8.447, 8.274, 13.762], [6.141, 6.913, 12.131], [0.773, 5.321, 11.385], [10.177, 0.22, 10.913], [0.596, 0.721, 8.768], [4.645, 4.228, 12.593], [8.797, 1.447, 12.668], [3.448, 6.298, 5.908], [4.139, 8.991, 5.617], [7.4, 7.32, 13.016], [2.564, 0.561, 12.021], [5.032, 3.679, 11.115], [2.056, 1.378, 9.086], [2.595, 6.954, 12.213], [9.321, 8.306, 10.089], [8.018, 5.428, 19.306], [6.588, 6.705, 10.556], [3.025, 4.448, 12.676], [10.107, 4.477, 10.665], [3.645, 1.137, 13.054], [1.498, 8.148, 5.488], [10.365, 4.466, 9.075], [5.079, 1.523, 13.707], [6.758, 9.815, 5.857], [2.825, 8.132, 7.698], [6.097, 3.254, 9.972], [8.307, 6.558, 8.368], [2.994, 7.885, 6.091], [3.757, 8.1, 10.07], [1.177, 1.226, 12.601], [1.842, 5.574, 12.562], [8.932, 0.849, 6.907], [9.41, 8.947, 12.612], [9.318, 9.075, 5.59], [3.603, 5.219, 7.168], [0.397, 2.699, 7.16], [4.455, 2.186, 7.555], [5.073, 0.924, 6.718], [2.758, 0.781, 10.416], [10.202, 2.974, 11.235], [5.297, 2.321, 8.954], [10.45, 8.149, 7.697], [1.056, 3.74, 8.268], [5.017, 8.083, 12.255], [9.045, 8.014, 8.527], [8.076, 9.159, 7.949], [2.771, 6.345, 25.176], [9.855, 2.563, 17.776], [9.766, 6.345, 25.172], [9.774, 9.395, 19.8], [7.804, 8.0, 19.294], [4.545, 6.73, 21.105], [8.495, 5.654, 16.303], [7.995, 1.42, 21.142], [9.76, 3.536, 25.232], [2.765, 1.094, 25.182], [1.018, 2.386, 24.81], [1.021, 1.133, 23.226], [9.774, 3.849, 19.727], [9.773, 10.224, 23.712], [9.771, 1.096, 25.184], [1.017, 3.859, 23.424], [4.518, 7.635, 24.808], [0.851, 5.618, 16.529], [6.338, 5.254, 21.489], [6.268, 8.785, 25.235], [7.991, 6.634, 21.025], [6.264, 1.094, 25.168], [2.822, 9.298, 20.038], [8.026, 1.128, 23.226], [2.769, 4.972, 23.705], [9.766, 5.21, 21.429], [2.72, 5.262, 21.505], [2.778, 10.501, 21.633], [6.26, 3.926, 19.871], [6.205, 10.5, 21.538], [9.764, 4.97, 23.706], [8.004, 6.381, 23.226], [1.0, 6.615, 21.08], [4.522, 1.428, 21.158], [4.483, 8.129, 19.617], [6.261, 4.975, 23.709], [2.771, 3.537, 25.233], [9.742, 7.771, 21.084], [2.768, 8.787, 25.234], [1.088, 10.5, 19.704], [2.731, 7.789, 21.411], [4.522, 2.857, 19.714], [8.023, 9.105, 23.423], [6.088, 9.91, 17.686], [6.264, 6.343, 25.187], [9.772, 2.516, 21.276], [4.506, 1.126, 23.221], [6.095, 6.512, 17.606], [6.269, 10.216, 23.705], [6.261, 3.535, 25.233], [2.764, 2.518, 21.431], [4.52, 9.101, 23.415], [9.804, 10.49, 21.55], [4.513, 2.386, 24.802], [2.803, 3.949, 19.905], [4.516, 3.849, 23.407], [4.553, 5.38, 19.586], [8.018, 7.634, 24.81], [1.021, 9.105, 23.413], [1.023, 6.382, 23.221], [8.011, 3.855, 23.414], [1.041, 1.429, 21.139], [1.021, 7.639, 24.804], [2.77, 10.223, 23.707], [4.523, 6.378, 23.224], [6.16, 9.366, 19.78], [6.281, 2.527, 21.414], [4.403, 10.602, 19.644], [8.014, 2.388, 24.804], [9.774, 8.785, 25.236], [10.191, 3.654, 15.239], [8.011, 10.489, 19.743], [1.089, 2.894, 19.646], [7.884, 0.949, 16.273], [1.267, 6.925, 17.728], [9.766, 10.102, 17.835], [1.21, 8.021, 19.419], [2.113, 3.762, 15.751], [3.046, 6.635, 17.79], [7.658, 9.488, 14.478], [9.548, 1.063, 16.842], [1.32, 8.382, 16.713], [4.245, 5.212, 15.724], [7.976, 2.87, 19.621], [1.032, 5.633, 13.964], [4.618, 5.249, 17.43], [3.116, 4.082, 17.818], [5.826, 3.972, 17.744], [0.894, 9.143, 14.646], [1.015, 5.448, 19.38], [9.788, 7.086, 18.027], [9.758, 5.32, 14.87], [7.96, 6.88, 17.641], [6.32, 7.807, 21.283], [8.756, 5.047, 13.527], [6.372, 9.814, 15.911], [10.705, 0.726, 15.508], [7.726, 8.318, 16.649], [5.399, 0.801, 15.114], [5.23, 8.633, 15.467]]}, "run_times": ["melt and quench of 2 cells with the learned potential PET-MAD, 64 runs (172 atoms): 2,232 to 5,396 s each on 4 vCPUs (AMD EPYC, Intel Xeon).", "r²SCAN relaxation, 128 runs (172 atoms): 120 to 1,000 s each on 16 vCPUs (AMD EPYC, Intel Xeon).", "HSE06 single point, 4 runs (172 atoms): 479 to 562 s each on 16 vCPUs (AMD EPYC)."]}